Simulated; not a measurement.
{"formula": "Cu6Zn3Si", "space_group": "P2_1/m", "property": "electric field gradients and quadrupole couplings", "method": {"name": "r²SCAN", "program": "dft", "known_error": "In our tests on 74 crystals, 83 quadrupole couplings of various elements lay typically 10% from the measured ones, and within 25% four times in five, though small ones can be far off."}, "notes": ["The gradients are for atoms at rest. Vzz is the tensor's principal value of largest size. A coupling is the size of eQVzz/h, for the isotope's tabulated quadrupole moment Q (Stone, IAEA, INDC(NDS)-0833, 2021). A site's number counts its element's sites in the structure's order."], "caution": "Some of these results are doubtful; see the notes after them.", "values": {"sites": {"Cu1": {"Vzz_1e21_V_per_m2": -0.41, "asymmetry": 0.93, "Vzz_axis": "towards a neighbouring Cu", "isotope": "63Cu", "quadrupole_coupling_size_MHz": 2.19, "highest_NQR_line_MHz": 1.24}, "Cu2": {"Vzz_1e21_V_per_m2": -1.34, "asymmetry": 0.54, "Vzz_axis": "towards a neighbouring Cu", "isotope": "63Cu", "quadrupole_coupling_size_MHz": 7.14, "highest_NQR_line_MHz": 3.74}, "Cu3": {"Vzz_1e21_V_per_m2": -1.65, "asymmetry": 0.16, "Vzz_axis": "at 16° to its shortest bond (to Cu)", "isotope": "63Cu", "quadrupole_coupling_size_MHz": 8.78, "highest_NQR_line_MHz": 4.41}, "Cu4": {"Vzz_1e21_V_per_m2": -0.67, "asymmetry": 0.48, "Vzz_axis": "towards a neighbouring Cu", "isotope": "63Cu", "quadrupole_coupling_size_MHz": 3.56, "highest_NQR_line_MHz": 1.85}, "Cu5": {"Vzz_1e21_V_per_m2": 0.86, "asymmetry": 0.07, "Vzz_axis": "towards a neighbouring Cu", "isotope": "63Cu", "quadrupole_coupling_size_MHz": 4.57, "highest_NQR_line_MHz": 2.29}, "Cu6": {"Vzz_1e21_V_per_m2": 1.79, "asymmetry": 0.16, "Vzz_axis": "along its bonds to Si and Zn", "isotope": "63Cu", "quadrupole_coupling_size_MHz": 9.51, "highest_NQR_line_MHz": 4.77}, "Zn1": {"Vzz_1e21_V_per_m2": 0.42, "asymmetry": 0.1, "isotope": "67Zn", "quadrupole_coupling_size_MHz": 1.23, "highest_NQR_line_MHz": 0.368}, "Zn2": {"Vzz_1e21_V_per_m2": 1.09, "asymmetry": 0.61, "isotope": "67Zn", "quadrupole_coupling_size_MHz": 3.21, "highest_NQR_line_MHz": 0.905}, "Zn3": {"Vzz_1e21_V_per_m2": -0.63, "asymmetry": 0.99, "isotope": "67Zn", "quadrupole_coupling_size_MHz": 1.87, "highest_NQR_line_MHz": 0.494}, "Si": {"Vzz_1e21_V_per_m2": 1.6, "asymmetry": 0.13}}}, "structure": {"cell": {"a": 6.828, "b": 4.242, "c": 9.034, "beta": 111.36}, "sites": [["Cu", "2e", 0.0044, 0.25, 0.1659], ["Cu", "2e", 0.22, 0.25, 0.4695], ["Cu", "2e", 0.4129, 0.25, 0.28], ["Cu", "2e", 0.6038, 0.25, 0.0731], ["Cu", "2e", 0.7967, 0.25, 0.865], ["Cu", "2e", 0.9987, 0.25, 0.6689], ["Zn", "2e", 0.2007, 0.25, 0.9747], ["Zn", "2e", 0.4029, 0.25, 0.776], ["Zn", "2e", 0.8215, 0.25, 0.3706], ["Si", "2e", 0.6177, 0.25, 0.579]], "relaxed_in": "r²SCAN", "starting_structure": "a calculated one from the Alexandria database"}, "ground_state": {"method": "r²SCAN", "program": "dft", "energy_above_hull_meV_per_atom": 49, "magnetic_order": "none"}, "notes_on_the_results": {"notes": ["At Cu1, a coarser mesh of k-points changes the gradient by 11%.", "At Cu2, a coarser mesh of k-points changes the gradient by 5%.", "At Cu3, a coarser mesh of k-points changes the gradient by 6%.", "At Cu4, a coarser mesh of k-points changes the gradient by 6%.", "At Cu5, a coarser mesh of k-points changes the gradient by 7%.", "By Löwdin's projections, Cu2's d orbitals hold 9.76 electrons, and dxy + dx²−y² − (dxz + dyz)/2 − dz² is −0.03, with z along the axis of Vzz; Cu3's d orbitals hold 9.76 electrons, and dxy + dx²−y² − (dxz + dyz)/2 − dz² is −0.03, with z along the axis of Vzz; Cu6's d orbitals hold 9.79 electrons, and dxy + dx²−y² − (dxz + dyz)/2 − dz² is +0.04, with z along the axis of Vzz. These counts move charge from anions to cations, so they compare only between sites with like neighbours, and to about 0.03 electron. A positive imbalance makes Vzz more positive, but uneven p orbitals, which aren't counted, often outweigh it.", "At Zn1, Zn2, Zn3 and Si, a coarser mesh of k-points may change the gradient by up to a quarter, or by 0.04 × 10²¹ V/m² where it is small.", "Where the asymmetry is near 1, Vzz's sign and axis say little."]}, "run_times": {"this_property": ["r²SCAN single point with electric field gradients, 2 runs (20 atoms): 34 s (770 k-points) and 44 s (360 k-points) on 16 vCPUs.", "r²SCAN single point (20 atoms, 360 k-points): 26 s on 16 vCPUs (AMD EPYC).", "Together these used 28 vCPU-minutes."]}}